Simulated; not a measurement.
{"formula": "Ca3Ag3P", "space_group": "Cmcm", "property": "optical response and colour of a metal", "method": {"name": "r²SCAN", "program": "dft", "known_error": "In our tests on 21 metals, its reflectance near 633 nm missed the measured one by 4 percentage points in the median, but by 19 to 28 in copper, TiN and AuAl₂, and in an earlier test by 38 in VN."}, "notes": ["The spectrum is that of independent particles, without local fields or spin–orbit coupling. The free electrons' damping isn't calculated, but taken as 0.1 eV. The transitions between bands are smeared by 0.1 eV, and their lifetimes, which would smooth peaks and dips, are left out.", "A reflectance is a flat surface's at normal incidence, and the colour is that of its mirror reflection in daylight. They and ε are means over polarisations. The film is free-standing and has that mean ε, and the sunlight is AM1.5G. The sphere is far smaller than the wavelength, and a value for a range is a mean over photon energy.", "r²SCAN puts the filled d bands of Ag too high, so any transitions from them begin too low, in a true metal by some tenths of an eV.", "The lowest plasmon is taken as the first energy at which ε₁ rises through zero with an ε₂ under 2, or under 5 if that zero is sharp. The strongest peak of energy loss can lie far higher. Over 8 eV ε₁ often grazes zero, so the plasmon can be many eV wide, and another zero could have counted. Its energy hasn't been tested against measurement."], "values": {"unscreened_plasma_energy_of_free_electrons_eV": 2.91, "least_unscreened_plasma_energy_over_polarisations_eV": 1.07, "polarisation_of_plasmon_and_onset": "along c", "lowest_plasmon_eV": 8.82, "interband_onset_eV": null, "reflectance_percent": {"450 nm": 40, "550 nm": 51, "633 nm": 57, "650 nm": 57}, "permittivity_at_633_nm": {"ε1": -0.47, "ε2": 14}, "interband_ε2": {"0.5 eV": 25, "0.75 eV": 27, "1 eV": 22, "1.25 eV": 18, "1.5 eV": 15, "2 eV": 14, "3 eV": 5.6, "5 eV": 4.8}, "plasmonic_quality_−ε1/ε2_at_633_nm": 0.03, "colour_CIELAB": {"L*": 77, "a*": 0, "b*": 11, "C*": 11}, "sunlight_absorbed_by_an_opaque_piece_percent": 45, "daylight_through_a_10_nm_film_percent": 37, "width_of_hyperbolic_range_eV": 0.38, "absorption_of_a_small_sphere_in_water_um2_per_um3": {"400 to 700 nm": 33, "700 to 1350 nm": 5.5}, "mean_interband_ε2_from_800_to_2500_nm": 21}, "structure": {"cell": {"a": 7.222, "b": 21.709, "c": 4.377}, "sites": [["Ca", "4c", 0, 0.071, 0.25], ["Ca", "8g", 0.2444, 0.3169, 0.25], ["Ag", "4c", 0, 0.5906, 0.25], ["Ag", "8g", 0.1983, 0.4594, 0.25], ["P", "4c", 0, 0.2088, 0.25]], "relaxed_in": "r²SCAN", "starting_structure": "a calculated one from the Open Quantum Materials Database"}, "ground_state": {"method": "r²SCAN", "program": "dft", "energy_above_hull_meV_per_atom": 42, "magnetic_order": "none"}, "notes_on_the_results": {"notes": ["The free electrons' plasma energy is 2.91 eV (2.9 along a, 1.1 along b and 4.0 along c). The plasmon is given for light polarised along c, where the crystal conducts best. That polarisation's ε₁ first rises through zero at 2.75 eV, but with an ε₂ of 3.9 that is too damped to count as a plasmon. With such a loss a zero counts only if its width is under a fifth of its energy, and this one's width is 1.06 eV. The lowest zero that is sharp, or has little loss, is the plasmon at 8.82 eV.", "Up to 8 eV, the mean ε₂ of the transitions between bands has a local peak of 5.1 at 4.8 eV. For light polarised along c, the ε₂ of the transitions between bands is already over 1 at 0.3 eV, the lowest energy that is looked at, so no onset is given. A clear window, in which it stays under 1 just above the plasmon, is looked for only where the plasmon lies under 5 eV.", "At 633 nm, by axis, ε is −0.59 + 14i along a, 4.9 + 23i along b and −5.7 + 3.7i along c. Depending on the polarisation, it reflects 49% along a, 53% along b and 68% along c, a contrast of 19 points.", "Between 0.5 and 5 eV, a small sphere of it in water absorbs with its most prominent peak at 3.57 eV, where its cross-section for each volume is 54 μm² per μm³ and ε is −0.94 + 4.4i for the polarisation that absorbs most. By 5 eV that cross-section has risen further, to 67. The sphere's plasmon needs ε₁ near −3.5 and a small ε₂.", "From 0.97 eV to 1.35 eV the crystal is hyperbolic: ε₁ is negative for one polarisation and positive for another, and in both larger in size than ε₂. The loss matters least at 1.17 eV, where ε is 0.46 + 23i along a, 22 + 16i along b and −27 + 19i along c. Its lower end is set by the negative ε₁, and just beyond it ε is −34 + 34i along c. Its upper end is set by the positive ε₁, and just beyond it ε is 19 + 19i along b."]}, "run_times": {"this_property": ["r²SCAN single point with independent-particle optics (14 atoms, 200 k-points, 100-point k-mesh for the optics, 219 bands, k·p interpolation between the k-points): 3.2 min on 4 vCPUs (Intel Xeon)."]}}